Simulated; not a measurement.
{"formula": "LaYGe", "space_group": "Cm", "property": "relaxed structure and formation energy", "method": {"name": "r²SCAN", "program": "dft", "known_error": "On alloys and other crystals with few anions or none in our tests, it missed measured formation enthalpies by 0.05 eV per atom and volumes by 1.5% on average. Its competing phases and elements may have used any of our builds. Put on one zero, their energies agreed within 0.13 meV per atom in nine of ten, but about one magnetic run in fifty ended in another state."}, "notes": ["A learned potential took the relaxation's first steps, and DFT finished it. No distortion of lower symmetry was looked for, except any that an order of spins or orbitals brings, so the crystal may be unstable against one.", "The hull is built from a list of measured and predicted phases of these elements, in the same method. Most of those were relaxed by a learned potential and then loosely by DFT, which in a few left the potential's cell as it was.", "In our tests the cohesive energies of 22 transition metals missed by 0.4 eV per atom on average, and a compound carries its elements' errors in proportion.", "The states at the Fermi level are averaged over about 0.1 eV.", "A label such as La1 counts that element's sites, in the structure's order.", "The formation energy is relative to double hcp La, hcp Y (ferromagnetic in r²SCAN, unlike the real metal; the moments lower that metal by about 40 meV per Y atom) and diamond Ge."], "structure": {"cell": {"a": 12.065, "b": 4.315, "c": 6.693, "beta": 91.5}, "sites": [["La", "2a", 0, 0, 0], ["La", "2a", 0.2957, 0, 0.7595], ["Y", "2a", 0.0019, 0, 0.4877], ["Y", "2a", 0.7139, 0, 0.2805], ["Ge", "2a", 0.3779, 0, 0.2562], ["Ge", "2a", 0.6118, 0, 0.7286]], "relaxed_in": "r²SCAN", "before_relaxation": {"source": "a calculated one from the Alexandria database", "space_group": "Cm", "cell": {"a": 11.915, "b": 4.351, "c": 6.687, "beta": 91.23}, "sites": [["La", "2a", 0, 0, 0], ["La", "2a", 0.2956, 0, 0.7586], ["Y", "2a", 0.0015, 0, 0.4889], ["Y", "2a", 0.7114, 0, 0.2756], ["Ge", "2a", 0.3778, 0, 0.2572], ["Ge", "2a", 0.6112, 0, 0.729]]}}, "values": {"formation_energy_eV_per_atom": -0.706, "energy_above_hull_meV_per_atom": 98, "cohesive_energy_eV_per_atom": 4.68, "band_gap_eV": 0.0, "states_at_fermi_level_per_eV_per_atom": 0.34, "unenhanced_sommerfeld_coefficient_mJ_per_K2_per_mol_of_atoms": 0.8, "density_g_per_cm3": 5.73, "volume_Å3_per_atom": 29.03, "magnetic_order": "none", "dimensions_of_bonding": 3, "is_polar": true, "nearest_neighbours_Å": {"Y–Ge": 2.93, "La–Ge": 3.1}, "neighbours": {"La1": "4 Ge at 3.15 Å, 5 Y at 3.26 to 3.97 Å and 3 La (2 at 3.62 and 1 at 3.95 Å)", "La2": "5 Ge at 3.10 to 3.82 Å, 3 La (2 at 3.62 and 1 at 3.95 Å) and 5 Y (2 at 3.79, 1 at 3.94 and 2 at 3.97 Å)", "Y1": "4 Ge (2 at 2.98 and 2 at 3.03 Å), 4 La (1 at 3.26, 1 at 3.43 and 2 at 3.79 Å) and 3 Y (2 at 3.65 and 1 at 3.71 Å)", "Y2": "4 Ge (2 at 2.93, 1 at 3.27 and 1 at 3.86 Å), 3 Y (2 at 3.65 and 1 at 3.71 Å) and 2 La at 3.82 Å [1 more Ge at 4.05 Å]", "Ge1": "4 Y (2 at 2.93 and 2 at 3.03 Å) and 4 La (2 at 3.15, 1 at 3.44 and 1 at 3.54 Å)", "Ge2": "4 Y (2 at 2.98, 1 at 3.27 and 1 at 3.86 Å) and 5 La (2 at 3.10, 2 at 3.15 and 1 at 3.82 Å)"}, "lowest_mixture_of_other_formulas": [{"formula": "Y5Ge3", "space_group": "P6_3/mcm", "share_of_atoms": 0.533, "formation_energy_eV_per_atom": -0.927, "structure_is_from": "the Materials Project"}, {"formula": "La7Ge3", "space_group": "P6_3mc", "share_of_atoms": 0.444, "formation_energy_eV_per_atom": -0.696, "structure_is_from": "Alexandria"}, {"formula": "La", "share_of_atoms": 0.022}], "energy_above_that_mixture_meV_per_atom": 98}, "notes_on_the_results": {"notes": ["Another structure of this formula, one built by analogy with a form of LaScGe, in space group I4/mmm, lies 62 meV per atom below the crystal. That structure has a formation energy of −0.768 eV per atom and 28.8 Å³ per atom, and is listed with 6 atoms in its primitive cell. On its own mesh of k-points, that structure's gap is zero in r²SCAN.", "No lower state came from starting with parallel or opposed spins."]}, "run_times": {"relaxation_and_ground_state": ["The learned potential PET-MAD, first guess at the structure, which DFT may not use (6 atoms): 11 s on 4 vCPUs (Intel Xeon).", "r²SCAN single point, 5 runs (6 atoms): from 22 s (288 k-points, light settings) to 74 s (60 k-points, spin-polarised) on 4 vCPUs (Intel Xeon), summing to 3.5 min.", "r²SCAN single point, 8 runs (spin-polarised, light settings): from 25 s (6 atoms, 288 k-points) to 47 s (12 atoms, 144 k-points) on 16 vCPUs (Intel Xeon), summing to 4.4 min.", "r²SCAN relaxation (6 atoms, 216 k-points, 8 steps): 44 s on 16 vCPUs (Intel Xeon).", "r²SCAN single point with band energies (6 atoms, 288 k-points, bands at 353 k-points): 18 s on 16 vCPUs (Intel Xeon).", "Together these used 1.7 vCPU-hours."]}}